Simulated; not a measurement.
{"formula": "Rb3MnH5", "space_group": "I4/mcm", "property": "relaxed structure and formation energy", "method": {"name": "r²SCAN", "program": "dft", "known_error": "On compounds other than oxides and halides in our tests, it missed measured formation enthalpies by 0.06 eV per atom and volumes by 1.6% on average. Its competing phases and elements may have used one too. Put on one zero, their energies agreed within 0.13 meV per atom in nine of ten, but about one magnetic run in fifty ended in another state."}, "notes": ["A learned potential took the relaxation's first steps, and DFT finished it. No distortion of lower symmetry was looked for, except any that an order of spins or orbitals brings, so the crystal may be unstable against one.", "The hull is built from a list of measured and predicted phases of these elements, in the same method. Most of those were relaxed by a learned potential and then loosely by DFT, which in a few left the potential's cell as it was.", "In our tests the cohesive energies of 22 transition metals missed by 0.4 eV per atom on average, and a compound carries its elements' errors in proportion.", "The formation energy leaves out zero-point energy, which matters with so much hydrogen.", "A label such as Rb1 counts that element's sites, in the structure's order.", "The formation energy is relative to bcc Rb, antiferromagnetic δ-Mn (lower in r²SCAN than its usual form) and H₂ molecules.", "Our list of phases has no other structure of this formula, so none was compared.", "r²SCAN can choose the wrong magnetic order, or give one to a crystal that really has none."], "caution": "Some of these results are doubtful; see the notes after them.", "structure": {"cell": {"a": 7.91, "c": 12.045}, "sites": [["Rb", "4a", 0, 0, 0.25], ["Rb", "8h", 0.1814, 0.6814, 0], ["Mn", "4b", 0, 0.5, 0.25], ["H", "4c", 0, 0, 0], ["H", "16l", 0.125, 0.625, 0.3393]], "relaxed_in": "r²SCAN", "before_relaxation": {"source": "a calculated one from the Materials Project", "space_group": "I4/mcm", "cell": {"a": 7.933, "c": 12.063}, "sites": [["Rb", "4a", 0, 0, 0.25], ["Rb", "8h", 0.1821, 0.6821, 0], ["Mn", "4b", 0, 0.5, 0.25], ["H", "4c", 0, 0, 0], ["H", "16l", 0.1248, 0.6248, 0.3389]]}}, "values": {"formation_energy_eV_per_atom": -0.236, "energy_above_hull_meV_per_atom": 0, "cohesive_energy_eV_per_atom": 2.14, "band_gap_eV": 2.82, "gap_is_direct": true, "least_direct_gap_eV": 2.82, "density_g_per_cm3": 2.79, "volume_Å3_per_atom": 20.94, "magnetic_order": "antiferromagnetic", "kind_of_order_is_decided_in_this_method": true, "net_moment_μB_per_formula_unit": 0.0, "dimensions_of_bonding": 3, "is_polar": false, "nearest_neighbours_Å": {"Mn–H": 1.76, "Rb–H": 2.9}, "neighbours": {"Rb1": "10 H (2 at 3.01 and 8 at 3.31 Å)", "Rb2": "8 H (4 at 2.90 and 4 at 3.13 Å)", "Mn": "4 H at 1.76 Å [MnH₄ tetrahedron, angles 105 to 112°]", "H1": "6 Rb (4 at 2.90 and 2 at 3.01 Å)", "H2": "1 Mn at 1.76 Å and 5 Rb (1 at 2.90, 2 at 3.13 and 2 at 3.31 Å)"}, "shortest_distances_of_other_pairs_Å": {"Rb–Mn": 3.63}, "lowest_mixture_of_other_formulas": [{"formula": "Rb2MnH6", "space_group": "Fm-3m", "share_of_atoms": 0.5, "formation_energy_eV_per_atom": -0.212, "structure_is_from": "Alexandria"}, {"formula": "RbH", "space_group": "Fm-3m", "share_of_atoms": 0.444, "formation_energy_eV_per_atom": -0.257, "structure_is_from": "the Materials Project"}, {"formula": "Mn", "share_of_atoms": 0.056}], "energy_above_that_mixture_meV_per_atom": -16}, "notes_on_the_results": {"notes": ["The relaxed crystal is itself among the listed phases, one from the Materials Project, and the Materials Project or the COD lists a sample in its space group.", "The band gap is direct, at Γ.", "Without a U, the gap in r²SCAN of a compound with moments on an open d shell can be several times too narrow."]}, "run_times": {"relaxation_and_ground_state": ["r²SCAN single point, 8 runs (spin-polarised): from 7 s (18 atoms, 16 k-points, light settings) to 15 s (36 atoms, 8 k-points, light settings) on 4 vCPUs (AMD EPYC), summing to 94 s.", "r²SCAN single point, 3 runs (spin-polarised): from 9 s to 12 s (both of those: 18 atoms, 5×5×5 k-mesh) on 16 vCPUs (AMD EPYC), summing to 31 s.", "r²SCAN relaxation (18 atoms, 3×3×3 k-mesh, spin-polarised, 5 steps): 8 s on 16 vCPUs (AMD EPYC).", "r²SCAN single point with band energies, 2 runs (18 atoms, 5×5×5 k-mesh, spin-polarised): 11 s (bands at 3 k-points) and 14 s (bands at 28 k-points) on 16 vCPUs (AMD EPYC).", "Together these used 23 vCPU-minutes."]}}